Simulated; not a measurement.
{"formula": "BP", "space_group": "P6_3mc", "property": "spin–orbit splittings at the band edges", "method": {"name": "r²SCAN with spin–orbit coupling", "program": "dft", "known_error": "In our tests on 11 semiconductors with no atom heavier than tellurium, r²SCAN's split-off energies were typically 5% under the measured ones (in Carrier and Wei, arXiv:cond-mat/0403409), while its gaps are usually too narrow, and its spin splittings have had only one test against measurement (Sakano et al., arXiv:1205.3005)."}, "notes": ["The bands, and so the gap, were made self-consistent with spin–orbit coupling, with no atom moved.", "The remaining notes are on the crystal's structure and ground state.", "A real form can lie above another if it is made at high pressure or temperature. DFT can also misrank two forms, as r²SCAN puts rutile above anatase, and hcp Co above bcc.", "The gap in r²SCAN is typically 20 to 30% too narrow, by our tests."], "structure": {"cell": {"a": 3.191, "c": 5.295}, "sites": [["B", "2b", "1/3", "2/3", 0], ["P", "2b", "1/3", "2/3", 0.3742]], "relaxed_in": "r²SCAN", "starting_structure": "a calculated one from the Materials Project"}, "values": {"r²SCAN_gap_without_the_coupling_eV": 1.2, "r²SCAN_gap_with_the_coupling_eV": 1.18, "valence_top_at": "Γ", "conduction_bottom_at": "K", "valence_spin_splitting_meV": 0, "valence_spin_splitting_coefficient_α_eV_Å": "under 0.05", "conduction_spin_splitting_meV": 0}, "measured": ["Measured on BP (F-43m): band gap 2.1 eV.", "Measured on BP (adamantine, F-43m): band gap 2.0 eV (300 K).", "Measured on BP (F-43m): band gap 2.1 eV (indirect)."], "ground_state": {"method": "r²SCAN", "program": "dft", "energy_above_hull_meV_per_atom": 14, "magnetic_order": "none"}, "notes_on_the_results": {"notes": ["Without the coupling, neither edge is a threefold level that lies clear of the other bands, so no split-off energy is given.", "Spins at the valence edge: the band's two branches lie within 1 meV of each other. Near Γ they have no splitting that is linear in k, or one with a coefficient under 0.05 eV Å.", "Spins at the conduction edge: the band's two branches lie within 1 meV of each other. The edge is a valley away from the k-points at which time reversal makes them meet, so it has no Rashba coefficient.", "The remaining notes are on the crystal's structure and ground state.", "The crystal lies 14 meV per atom above another structure of this formula, a measured one (COD 1541726) in space group F-43m."]}, "run_times": {"this_property": ["r²SCAN+SOC single point with band energies (4 atoms, 245 k-points, with a search for the band edges): 12 s on 4 vCPUs (AMD EPYC)."]}}